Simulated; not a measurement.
{"formula": "C14H12O5S", "space_group": "P-1", "property": "effective masses", "method": {"name": "r²SCAN+rVV10 without spin–orbit coupling or phonons, as the bare bands' conductivity masses, averaged over each edge's carriers at 300 K", "program": "The DFT code and BoltzTraP2 26.3.1"}, "notes": ["A carrier's mass is the harmonic mean over directions.", "The distance to the next band is the least at one k-point, among the states within 0.1 eV of the edge.", "A density-of-states mass gives the effective density of states at 300 K, and can lie under the conductivity mass where a band isn't parabolic.", "Values are capped at 50 mₑ. A heavier mass is only rough, and the interpolation's noise can make it far too light.", "Coordinates of k are in the reciprocal axes of the conventional cell.", "The remaining notes are on the crystal's structure and ground state.", "In a crystal of molecules, the gap in r²SCAN+rVV10 was typically 35 to 45% narrower than by G₀W₀ in our tests."], "values": {"electron_mass_mₑ": 20, "electron_masses_by_direction_mₑ": {"along a": 7.4, "at 15° from b": "over 50", "at 10° from the normal to the ab plane": "over 50"}, "electron_density_of_states_mass_mₑ": 13, "effective_density_of_conduction_states_at_300_K_per_cm3": 1.1e+21, "conduction_bottom_at": "zone-boundary point k = (0, 0, 0.5)", "distance_to_the_next_conduction_band_eV": 0.02, "hole_mass_mₑ": 27, "hole_masses_by_direction_mₑ": {"at 4° from [110]": 12, "at 7° from [1−10]": 46, "normal to the ab plane": "over 50"}, "hole_density_of_states_mass_mₑ": 11, "effective_density_of_valence_states_at_300_K_per_cm3": 9.5e+20, "valence_top_at": "zone-boundary point k = (0, 0.5, 0)", "distance_to_the_next_valence_band_eV": 0.15}, "structure": {"cell": {"a": 7.711, "b": 8.083, "c": 11.531, "alpha": 103.28, "beta": 109.76, "gamma": 100.71}, "sites": [["C", "2i", 0.0379, 0.1081, 0.1905], ["C", "2i", 0.0565, 0.7962, 0.6323], ["C", "2i", 0.0884, 0.8276, 0.7626], ["C", "2i", 0.0991, 0.1676, 0.4518], ["C", "2i", 0.1957, 0.0767, 0.2766], ["C", "2i", 0.223, 0.5008, 0.0137], ["C", "2i", 0.2269, 0.1037, 0.4066], ["C", "2i", 0.2552, 0.5444, 0.1437], ["C", "2i", 0.2435, 0.315, 0.8177], ["C", "2i", 0.2816, 0.3624, 0.9557], ["C", "2i", 0.3034, 0.6031, 0.4043], ["C", "2i", 0.3492, 0.4504, 0.22], ["C", "2i", 0.3771, 0.2682, 0.0312], ["C", "2i", 0.4085, 0.3116, 0.1606], ["H", "2i", 0.0149, 0.0857, 0.0896], ["H", "2i", 0.1221, 0.1936, 0.553], ["H", "2i", 0.1543, 0.7437, 0.5963], ["H", "2i", 0.1469, 0.5585, 0.3541], ["H", "2i", 0.1516, 0.5744, 0.955], ["H", "2i", 0.2101, 0.8, 0.8278], ["H", "2i", 0.2057, 0.6496, 0.1864], ["H", "2i", 0.2992, 0.2059, 0.7814], ["H", "2i", 0.348, 0.6025, 0.5042], ["H", "2i", 0.3491, 0.0761, 0.4711], ["H", "2i", 0.3592, 0.7359, 0.4017], ["H", "2i", 0.4251, 0.1609, 0.9886], ["O", "2i", 0.1561, 0.3866, 0.7442], ["O", "2i", 0.287, 0.9233, 0.0892], ["O", "2i", 0.3869, 0.4809, 0.346], ["O", "2i", 0.5011, 0.2191, 0.2386], ["O", "2i", 0.5057, 0.9694, 0.3169], ["S", "2i", 0.3729, 0.0257, 0.2244]], "relaxed_in": "r²SCAN+rVV10", "starting_structure": "a measured one from the Crystallography Open Database"}, "ground_state": {"method": "r²SCAN+rVV10", "program": "dft", "energy_above_hull_meV_per_atom": 269, "magnetic_order": "none"}, "notes_on_the_results": {"notes": ["The conduction band comes within 0.02 eV of its bottom at the zone-boundary point k = (0, 0.5, 0) too.", "Electrons, whose edge lies at the zone-boundary point k = (0, 0, 0.5): 7.43 mₑ along a, 89 at 15° from b and 310 at 10° from the normal to the ab plane, with a harmonic mean of 20.1. Their band comes within 0.02 eV of that edge at the zone-boundary point k = (0, 0.5, 0), where the gap counts as direct. Their density-of-states mass, with all bands and valleys, is 12.7 mₑ. At the edge's own wavevector, the next band lies 0.10 eV higher. Among the states within 0.1 eV of the edge, that vertical distance falls to about 0.02 eV.", "Holes, whose edge lies at the zone-boundary point k = (0, 0.5, 0): 11.6 mₑ at 4° from [110], 46.2 at 7° from [1−10] and 260 normal to the ab plane, with a harmonic mean of 26.8. Their density-of-states mass, with all bands and valleys, is 11.3 mₑ. At the edge's own wavevector, the next band lies 0.27 eV lower. Among the states within 0.1 eV of the edge, that vertical distance falls to about 0.15 eV.", "The remaining notes are on the crystal's structure and ground state.", "Its volume ends 7% smaller than in the measured structure from which it began. The calculation leaves out thermal and zero-point expansion."], "on_the_method": {"known_error": "We have no test on crystals of molecules or on bands as narrow as its electrons' and holes', whose masses depend strongly on the functional, and whose real carriers often hop as small polarons."}}, "run_times": {"this_property": ["r²SCAN+rVV10 single point with band energies, 4 runs (64 atoms, 18 k-points): from 27 s (bands at 132 k-points) to 2.0 min (bands at 320 k-points) on 16 vCPUs (Intel Xeon), summing to 4.8 min.", "BoltzTraP2, band interpolation and Boltzmann transport (64 atoms, 8 bands, 142 irreducible k-points): 4 s on 4 vCPUs (AMD EPYC).", "Together these used 77 vCPU-minutes."]}}